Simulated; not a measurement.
{"formula": "Sc3TlC", "space_group": "Pm-3m", "property": "electron–phonon coupling and superconductivity", "method": {"name": "An attempt at harmonic phonons and their coupling to the electrons by linear response in r²SCAN, without spin–orbit coupling, and then at the isotropic Eliashberg equations, with an assumed μ* of 0.13, the conventional value (arXiv:cond-mat/9604124), which we take at the phonons' root mean square energy", "program": "dft", "known_error": "In our tests on 39 superconductors it gave 0.3 to 5.5 times the measured transition temperature, and typically 1.3 times, on 20 its λ was typically 1.5 times the value inferred from experiment, and a few metals that hardly superconduct, or don't, got transitions of up to 12 K. Those runs had passed the checks that this one failed."}, "notes": ["The DFT code relaxed the crystal again in r²SCAN, where its volume is the same. Linear response gave its harmonic phonons and their coupling to the electrons, on a mesh that stands for a supercell 14 Å wide. The electrons' smearing of 0.4 eV, with which the phonons were calculated, can hide a weak charge-density wave. For the sums over the Fermi surface, the phonons and their coupling were interpolated onto a much denser mesh.", "Spin–orbit coupling is left out, which may matter with Tl."], "caution": "Some of these results are doubtful; see the notes after them.", "values": {"electron_phonon_coupling_lambda": null, "superconducting_temperature_K": null}, "structure": {"cell": {"a": 4.536}, "sites": [["Sc", "3c", 0, 0.5, 0.5], ["Tl", "1a", 0, 0, 0], ["C", "1b", 0.5, 0.5, 0.5]], "relaxed_in": "r²SCAN", "starting_structure": "a calculated one from the Materials Project"}, "ground_state": {"method": "r²SCAN", "program": "dft", "energy_above_hull_meV_per_atom": 0, "magnetic_order": "none"}, "notes_on_the_results": {"notes": ["No value is given. It is a semimetal or a poor metal, with a plasma energy of 0.5 eV in r²SCAN, whose few carriers depend too much on the functional and the mesh.", "The run's numbers follow all the same. They may be far off.", "Coupling: λ = 0.01, with 0.04 states per eV per atom at r²SCAN's Fermi level. The density of states is averaged over much less than 0.1 eV, and a mean over that range differs from it. The phonons that couple have a logarithmic mean of 16.1 meV and a root mean square of 27.8 meV, so λ⟨ω²⟩ = 6 meV². That product goes inversely as the mass of the atoms that move, so it weighs light atoms most, and compares the strength of scattering only between crystals of like masses. The highest phonon is 70.0 meV.", "Phonons under 15.6 meV give half of λ. By wavevector, the 1% of the zone that couples most strongly gives half. The three lowest of the 15 branches give 18%. By the atoms that move, Sc gives 0.00, Tl gives 0.00 and C gives 0.00.", "Transition: the isotropic Eliashberg equations give none down to 0.1 K with an assumed repulsion of μ* = 0.13, or even 0.10.", "The coupling makes the electrons 1 + λ = 1.01 times as heavy, and with that their heat capacity over the temperature is γ = 0.52 mJ/(mol K²) per formula unit. The bands alone give a plasma energy of E = 0.5 eV and a Fermi speed of v = 0.19 × 10⁶ m/s, in the mean over directions. With no isotropic transition, no gap, penetration depth or coherence length is given.", "With an eighth of the points on the mesh for the Fermi surface, λ comes out 2% lower. The density of states on the mesh for the Fermi surface is 14% above the converged one, so λ is probably about as much too high. The figure that is given for the states at the Fermi level is the converged one, and not the mesh's. The phonons' own mesh wasn't refined. The phonons were calculated directly at none of the wavevectors that would double the primitive cell, so an instability there could be missed.", "The remaining notes are on the crystal's structure and ground state.", "The ground state's bands, in r²SCAN, touch or overlap only slightly, and that functional can close a real gap."]}, "run_times": {"this_property": ["r²SCAN single point, 2 runs (5 atoms): 3 s (5×5×5 k-mesh) and 6 s (11×11×11 k-mesh) on 4 vCPUs.", "r²SCAN relaxation (5 atoms, 500 k-points, 2 steps): 9 s on 4 vCPUs (AMD EPYC 7R13).", "r²SCAN DFPT electron–phonon coupling with its ground state, Boltzmann resistivity and Eliashberg equations (5 atoms, 9×9×9 k-mesh, 3×3×3 q-mesh, 22×22×22 fine k- and q-mesh): 12 min on 16 vCPUs (AMD EPYC).", "Together these used 3.1 vCPU-hours."]}}